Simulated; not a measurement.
{"step": "Rh(cod)* → Rh* + cod*", "abbreviations": {"cod": "1,5-cyclooctadiene, C8H12"}, "face": "Rh(100)", "about": "Part of a network of reactions for the thermal atomic layer deposition of Rh on itself. The slab was cut from the crystal at rev-vdW-DF2's lattice (a = 3.811 Å), and is 7.6 Å thick, with its lowest 60% of atoms held. In rev-vdW-DF2 its surface energy is 14% above that of the lowest face that was tried, (111). In rev-vdW-DF2's tests of this slab with Cl, CO and an adatom, a finer k-mesh than the energies' moved an energy of adsorption by up to 0.01 eV (0.6%), a wider cell (where the site was the same) by 0.007 eV (0.4%), and more held layers by 0.02 eV (1.1%), where the percentages are of those energies' mean size.", "method": "Plane-wave PAW DFT in our DFT code. rev-vdW-DF2 made the structures and vibrations, from starts that learned potentials proposed, and r²SCAN+rVV10, optB88-vdW and RPBE are single points on those structures. optB88-vdW is close kin to rev-vdW-DF2, so their agreement shows little, and RPBE has no dispersion, so it binds large fragments too weakly. A star marks what is adsorbed. Each fragment is alone in its cell on a clean face, where a film that grows is crowded and rough. Energies are electronic, with no zero-point energy unless they say so. The slab is Rh80, with its lowest 48 atoms held, in a cell of 1.16 nm² by 27.5 Å, with a dipole correction. Its k-mesh is 2×2 shifted for structures and 3×3 for energies, which are extrapolated from a Gaussian smearing of 0.2 eV. Each energy had a search for lower electronic states. rev-vdW-DF2's also tested for a magnet, and the other methods have spin only where it found one. Wavenumbers are with the slab held still, so by the reduced mass the stretch of a bond to one of its atoms is too low, by up to about half where that atom is much the lighter. Reactants and products are each at their lowest found, and apart, from runs that aren't among those timed here. Atoms count as bonded within 1.22 times the sum of their covalent radii plus 0.1 Å, and hollows of different stacking aren't told apart.", "search": "The learned potential PET-MAD began 64 scans, and refined the lowest. Another learned potential climbed from 32 copies of the lowest tops. DFT tried 3 of the lowest paths, and a lower one may exist. Moves between sites and conformers are taken to be faster than the step. One calculator jumped between all these structures, which is the likely cause of any warning on its trajectory's energy.", "known_errors": ["Against 15 barriers of small molecules on Ru, Rh, Ir and NiAl, derived from measurements (three are those of functionals that match molecular beams, one of them RPBE), the mean absolute error was 0.41 eV (46% of the mean size) in rev-vdW-DF2, 0.50 (55%) in r²SCAN+rVV10, 0.35 (39%) in optB88-vdW and 0.16 (18%) in RPBE. On average rev-vdW-DF2 put the 7 from the gas 0.56 eV (77%) too low, the 5 splittings on the surface 0.29 eV (31%) too low and the 3 recombinations 0.28 eV (22%) too high. In rev-vdW-DF2, 29 differences between them of over 0.2 eV (0.87 on average) were 58% off, and 86% had the right sign. So rev-vdW-DF2 missed our pass mark (0.2 eV and 25%, with differences under 50% off and 85% right in sign). RPBE met it. Trends between faces are barely tested. No measured case had a halogen, a precursor or a large ligand, or was on Mo or a silicide.", "In all 26 whole reactions that were checked against tabulated enthalpies (of metal halides, carbonyls and RuO₄), all four methods put the way from the gaseous precursor to the film too far uphill, by a mean 1.6 to 1.9 eV a molecule (47% to 57% of the mean size). Their spread doesn't show this error, and how it's shared among the steps is unknown.", "A random 162 steps were searched again on PET-MAD alone, about three times as hard and from another seed. In rev-vdW-DF2 its top was over 0.1 eV lower (about 14% of a typical barrier) in 24, and that much higher in 11. Only 10 of the lower ones were converged saddles that lead to the products, and those were at most 0.5 eV lower.", "As a test of the program alone, VASP made r²SCAN+rVV10 single points on the same structures for 1099 steps of smaller fragments without spin. Its barriers differed from our DFT code's by a mean 0.004 eV (0.6% of their mean size), and by at most 0.03."], "outcome": "On the lowest proposed path DFT couldn't converge this step's saddle, so the barrier is only an estimate, which may be too high or too low. The top is no stationary point: DFT relaxed it with its reacting coordinates held where PET-MAD's path was highest, and with springs on any other bond within the adsorbate that was about to part. Its distances from the slab were held too, as a first relaxation slid away from that point or was otherwise unsound. ", "reaction_energy_eV": {"rev-vdW-DF2": 0.39, "r²SCAN+rVV10": 0.27, "optB88-vdW": 0.44, "RPBE": 1.06, "range": "0.79 eV, 146% of their mean size (0.17 eV without RPBE)", "signs": "agree"}, "in_rev-vdW-DF2": {"apart": {"Rh(cod)*": "Rh to 4 Rh", "Rh*": "Rh to 4 Rh", "cod*": "C to 1 Rh (×4)"}, "at_the_top": {"bonds_to_the_slab_Å": {"Rh1–Rh(s)": [2.46, 2.48, 2.49, 2.61], "C14–Rh(s)": [2.13]}, "own_bonds_Å": {"C2–C4": 1.34, "C4–C6": 1.51, "C6–C9": 1.55, "Rh1–C12": 2.2, "C9–C12": 1.53, "C12–C14": 1.46, "C14–H15": 1.14, "C14–C16": 1.52, "C16–H18": 1.15, "C2–C19": 1.5, "C16–C19": 1.54}, "bader_charge_e": -0.04, "bader_charges_e": {"Rh1": 0.07, "C2": -0.06, "C4": -0.04, "C6": 0.04, "C9": 0.05, "C12": -0.11, "C14": -0.09, "C16": 0.01, "C19": 0.05}, "work_function_eV": {"clean": 5.37, "with_it": 4.32}, "d_band_centre_of_the_bonded_atoms_when_clean_eV": -1.69, "largest_move_of_a_slab_atom_Å": 0.35, "wavenumbers_cm-1": "21 36 74 84 105 128 147 173 178 191 244 268 311 333 393 466 497 612 641 701 717 744 800 814 854 872 943 954 975 983 1011 1043 1085 1126 1150 1170 1177 1221 1230 1248 1257 1296 1312 1324 1337 1339 1378 1414 1425 1456 1633 2353 2422 2898 2901 2902 2914 2932 2942 2950 2963 2984 3032"}}, "run_times": ["a search for a fragment's poses with the learned potential PET-MAD (101 atoms): 1,356 s on 16 vCPUs (Intel Xeon).", "a search for a step's saddles with the learned potential PET-MAD (101 atoms): 5,849 s on 16 vCPUs (AMD EPYC).", "rev-vdW-DF2 search for a saddle and its ends in our DFT code, with the learned potential PET-MAD choosing the steps (101 atoms): 9,917 s on 16 vCPUs (Intel Xeon).", "rev-vdW-DF2 relaxation of a slab in our DFT code (80 atoms): 67 s on 16 vCPUs (Intel Xeon).", "rev-vdW-DF2 single point on a slab in our DFT code, with a search for lower electronic states, 3 runs (80 to 101 atoms): 27 to 844 s each on 16 vCPUs (AMD EPYC, Intel Xeon).", "r²SCAN+rVV10 single point on a slab in our DFT code, with a search for lower electronic states, 2 runs (80 to 101 atoms): 194 to 248 s each on 16 vCPUs (AMD EPYC).", "optB88-vdW single point on a slab in our DFT code, with a search for lower electronic states, 2 runs (80 to 101 atoms): 53 to 73 s each on 16 vCPUs (AMD EPYC).", "RPBE single point on a slab in our DFT code, with a search for lower electronic states, 2 runs (80 to 101 atoms): 59 to 79 s each on 16 vCPUs (AMD EPYC).", "searches for saddles and their ends with a learned potential, and not DFT (101 atoms): 37 s on one shared H100.", "rev-vdW-DF2 relaxation of a held top in our DFT code, with the learned potential PET-MAD choosing the steps (101 atoms): 119 s on 16 vCPUs (AMD EPYC).", "rev-vdW-DF2 force constants of an adsorbate by finite differences in our DFT code, 4 runs (101 atoms): 679 to 1,853 s each on 16 vCPUs (AMD EPYC, Intel Xeon)."]}